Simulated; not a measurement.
{"title": "Infrared bands before and after a step. SiH₂Cl₂(g) → SiHCl₂* + H*, at two neighbouring top atoms (bare Si and bare Si) on otherwise H-covered Si(111)", "sort": "dissociative adsorption", "process": "epitaxy on Si from the vapour, or its doping, pretreatment or contamination", "equation": "SiH₂Cl₂(g) → SiHCl₂* + H*", "surface": "H-covered Si(111): unreconstructed. Each dangling bond bears H, except at the reacting site. The site is two neighbouring top atoms (Si and Si), which are bare. What it costs to uncover a site isn't counted. In the equation, * marks a group on the surface.", "molecules": ["dichlorosilane"], "series": [{"series": "dissociative adsorption, as the face changes (reaction: SiH₂Cl₂(g) → SiHCl₂* + H*; crystal: Si; cover of the other sites: H)", "what_changes": "the face", "here": "(111), at two neighbouring top atoms (bare Si and bare Si)"}, {"series": "dissociative adsorption, as the reaction changes (crystal: Si; face: (111); cover of the other sites: H; at two neighbouring top atoms (bare Si and bare Si))", "what_changes": "the reaction", "here": "SiH₂Cl₂(g) → SiHCl₂* + H*"}], "method": {"structures": "The slab has 8 atomic layers, and was built at the bulk's r²SCAN+rVV10 lattice constants. Its lowest two layers are held, as is the underside's ending of H. The top's reconstruction and cover were chosen, and weren't tested against others. A learned potential (or in a few steps a rule) proposed the step's product, and r²SCAN+rVV10 in our DFT code relaxed it and the surface before the step. Lower forms may exist. The periodic cell is 11.53 by 11.53 Å at 120°, with about 10 Å of vacuum along z. For this record each method relaxed all but the 27 held atoms again, in that same cell, by our quasi-Newton optimiser on VASP's forces, to 0.015 eV/Å unless a doubt says otherwise.", "dft": "Plane-wave PAW DFT in VASP 6.6.1, with a cutoff of 520 eV, a 2×2 mesh of k-points shifted from Γ by 0.5 and 0.5 of a step, Gaussian smearing of 0.02 eV, a dipole correction, and no spin unless a note says so. A value is r²SCAN+rVV10's unless it names another method.", "vibrations": "Each method's force constants are from central differences of its forces, at ±0.03 Å, or ±0.015 Å for an H on C, N, O, F or another H. Only the atoms whose positions are listed move: the added and the reacting groups, some other groups whose bond to H the step stretches, shortens or turns, and some of the atoms that hold them. The others are held in place, and atoms that a translation of the slab relates share their constants.", "bands": "A band gathers nearby modes with one assignment, and gives their summed intensity and their mean wavenumber, weighted by the intensities of r²SCAN+rVV10's modes. Another method's modes, and those with every moving H replaced by D, are matched by overlap, and left out where that is poor. Modes under 300 cm⁻¹ aren't given, nor the slab's own, nor most that are dark because like groups move out of phase. A band's coupling is the kinetic energy that the held neighbours would have as free masses, as a share of its own. It's stated from 4%, where the band is less sure, and the band is left out from 8%, or from 30% for a ligand's own motion. Some that are given still lie among the slab's own phonons, and would mix with them.", "assignments": "Our code makes the assignments, by each bond's share of the potential energy and the bends' kinetic energies. Shares are rough for bends, and for bonds in a ring or a bridge, so a name with a share under half is unsure too. “On” lists a group's bonded neighbours, and a dash says nothing of a bond's order. Symmetric and antisymmetric compare a bridge's bonds to like atoms, and otherwise the like bonds of the atom that is named first. A force constant is the Cartesian one between the bond's two atoms, along the bond, and not a valence one.", "intensities": "An intensity is the usual double-harmonic one, per mole of cells, for only the named directions of the field. The normal one is from the slope of the whole cell's dipole, so it includes the slab's screening, and is that for a field in the vacuum. That slope is found from the forces in fields of ±0.1 V/Å. The in-plane one sums both directions, from PBEsol's Born charges by perturbation theory, with no dipole correction. These are rough on so few k-points, and what their sum misses zero by is taken off the slab's own heavy atoms. No in-plane one is given for a structure with spin, a gap under 0.5 eV or Born charges that failed our checks, where a band that looks weak may be strong for a field along the surface.", "anharmonicity": "“With anharmonicity” is an estimate for stretches of H, which takes each bond as a Morse oscillator whose exponent is from DFT's forces at ±0.06 Å, with one exponent for all of a carbon's H. It's rough for hydrogen-bonded groups."}, "known_errors": ["Against 31 measured bands of groups on semiconductors, r²SCAN+rVV10's wavenumbers (with anharmonicity for stretches of H, and otherwise harmonic) are a median 0.6% off, or 12 cm⁻¹, with 12 too high. 30 are within 6%, and the worst is 7% off. Of 23 differences of 20 cm⁻¹ or more between like bands, 23 have the right sign, and their median error is 30%. That passed our marks, which were a median of 2.5%, nine in ten within 6%, four signs in five, and differences to 50%.", "Intensities weren't checked on surfaces. In 21 measured bands of 8 small gases, r²SCAN+rVV10's are a median 18% off, and lie between 0.7 and 1.6 times the measured ones, which are themselves unsure by 10 to 20%.", "On 10 structures, letting one more shell of atoms move moved the bands above 1200 cm⁻¹ by a median of under 0.1% (at most 0.9%), and moved or split the lower ones by a median 0.7% (at most 7.4%). The former's intensities of over 10 km/mol changed by a median of under 1% (at most 87%).", "On 10 structures, a cutoff of 800 eV with finer grids (or on a metal a finer k-mesh and semicore shells) moved the bands above 1200 cm⁻¹ by a median 0.4% (at most 0.9%), and moved or split the lower ones by a median 0.2% (at most 2.1%). The former's intensities of over 10 km/mol changed by a median 3% (at most 25%).", "Wavenumbers are unscaled, and are for this one structure at rest, with its periodic images moving in phase. Overtones, Fermi resonances, line widths, temperature, other conformers and sites, and coupling to groups that are held are all left out."], "before_the_step": {"moving_atoms": "Si₂H₂", "modes_given": "6 of 12", "bands": [{"assignment": "Si–H stretch of SiH on three Si", "at": "Si4 Si6", "modes": 2, "harmonic_per_cm": {"r²SCAN+rVV10": 2148, "rev-vdW-DF2": 2072, "PBEsol": 2090}, "with_anharmonicity_per_cm": 2069, "harmonic_with_D_per_cm": 1545, "bond_Å": {"r²SCAN+rVV10": 1.495, "rev-vdW-DF2": 1.508, "PBEsol": 1.508}, "force_constant_eV_per_Å2": 15.9}, {"assignment": "bend of SiH on three Si", "at": "Si4 Si6", "modes": 4, "harmonic_per_cm": {"r²SCAN+rVV10": 628, "rev-vdW-DF2": 603, "PBEsol": 591}, "range_per_cm": [624, 633], "harmonic_with_D_per_cm": 469, "normal_intensity_km_per_mol": {"r²SCAN+rVV10": 0.0, "rev-vdW-DF2": 0.0, "PBEsol": 0.0}}], "agreement": "rev-vdW-DF2's wavenumbers lie a mean 3.8% below r²SCAN+rVV10's. PBEsol's wavenumbers lie a mean 4.3% below r²SCAN+rVV10's.", "positions_Å": "Si4 -1.92 5.55 16.41; Si6 -5.76 5.54 16.41; H84 -1.93 5.55 17.91; H85 -5.75 5.55 17.90"}, "after_the_step": {"moving_atoms": "Si₅H₄Cl₂", "modes_given": "15 of 33", "bands": [{"assignment": "Si–H stretch of SiH on two Cl and Si", "at": "Si89", "modes": 1, "harmonic_per_cm": {"r²SCAN+rVV10": 2221, "rev-vdW-DF2": 2146, "PBEsol": 2147}, "with_anharmonicity_per_cm": 2142, "harmonic_with_D_per_cm": 1598, "bond_Å": {"r²SCAN+rVV10": 1.48, "rev-vdW-DF2": 1.492, "PBEsol": 1.496}, "force_constant_eV_per_Å2": 17.1}, {"assignment": "Si–H stretch of SiH on three Si", "at": "Si1 Si4 Si6", "modes": 3, "harmonic_per_cm": {"r²SCAN+rVV10": 2174, "rev-vdW-DF2": 2098, "PBEsol": 2106}, "range_per_cm": [2164, 2179], "with_anharmonicity_per_cm": 2096, "harmonic_with_D_per_cm": 1563, "bond_Å": {"r²SCAN+rVV10": 1.491, "rev-vdW-DF2": 1.504, "PBEsol": 1.506}, "force_constant_eV_per_Å2": 16.2}, {"assignment": "bend of SiH on two Cl and Si", "at": "Si89", "modes": 2, "harmonic_per_cm": {"r²SCAN+rVV10": 768, "rev-vdW-DF2": 735, "PBEsol": 721}, "range_per_cm": [758, 778], "by_field_per_cm": {"normal": 758, "in_plane": 776}, "harmonic_with_D_per_cm": 584}, {"assignment": "bend of SiH on three Si", "at": "Si1 Si4 Si6", "modes": 6, "harmonic_per_cm": {"r²SCAN+rVV10": 629, "rev-vdW-DF2": 605, "PBEsol": 592}, "range_per_cm": [615, 647], "harmonic_with_D_per_cm": 469, "normal_intensity_km_per_mol": {"r²SCAN+rVV10": 0.1, "rev-vdW-DF2": 0.1, "PBEsol": 0.1}}, {"assignment": "antisymmetric Si–Cl stretch of Cl on Si", "at": "Cl90 Cl91", "modes": 1, "harmonic_per_cm": {"r²SCAN+rVV10": 557, "rev-vdW-DF2": 532, "PBEsol": 546}, "normal_intensity_km_per_mol": {"r²SCAN+rVV10": 0.0, "rev-vdW-DF2": 0.0, "PBEsol": 0.0}, "bond_Å": {"r²SCAN+rVV10": 2.054, "rev-vdW-DF2": 2.072, "PBEsol": 2.061}, "force_constant_eV_per_Å2": 14.5}, {"assignment": "symmetric Si–Cl stretch of Cl on Si", "at": "Cl90 Cl91", "share_percent": 67, "mixed_with": "Si–Si stretch of SiH on two Cl and Si (27%)", "modes": 1, "harmonic_per_cm": {"r²SCAN+rVV10": 538, "rev-vdW-DF2": 517, "PBEsol": 525}, "harmonic_with_D_per_cm": 515, "bond_Å": {"r²SCAN+rVV10": 2.054, "rev-vdW-DF2": 2.072, "PBEsol": 2.061}, "force_constant_eV_per_Å2": 14.5}, {"assignment": "Si–Si stretch of SiH on two Cl and Si", "at": "Si89", "share_percent": 42, "mixed_with": "symmetric Si–Cl stretch of Cl on Si (25%); motion of the slab's own bonds (24%)", "coupling_percent": 6, "modes": 1, "harmonic_per_cm": {"r²SCAN+rVV10": 432, "rev-vdW-DF2": 416, "PBEsol": 419}, "harmonic_with_D_per_cm": 426, "normal_intensity_km_per_mol": {"r²SCAN+rVV10": 2.0, "rev-vdW-DF2": 2.2, "PBEsol": 2.0}, "in_plane_intensity_km_per_mol": {"PBEsol": 1.2}, "bond_Å": {"r²SCAN+rVV10": 2.338, "rev-vdW-DF2": 2.35, "PBEsol": 2.343}, "force_constant_eV_per_Å2": 9.1}], "agreement": "rev-vdW-DF2's wavenumbers lie a mean 3.9% below r²SCAN+rVV10's, and it agrees on the order of 7 of 7 pairs of bands 20 to 200 cm⁻¹ apart. PBEsol's wavenumbers lie a mean 3.7% below r²SCAN+rVV10's, and it agrees on the order of 7 of 7 pairs of bands 20 to 200 cm⁻¹ apart.", "positions_Å": "Si1 0.00 2.21 16.42; Si4 -1.94 5.55 16.39; Si5 1.92 5.55 16.41; Si6 -5.74 5.55 16.40; H84 -2.02 5.59 17.88; H85 -5.66 5.59 17.88; Si89 1.93 5.74 18.74; Cl90 0.27 4.85 19.57; Cl91 3.59 4.84 19.56; H92 -0.01 2.17 17.91; H93 1.93 7.14 19.19"}, "difference_spectrum": {"about": "r²SCAN+rVV10's harmonic spectrum of the moving groups alone, after the step less before, for a field along the normal, with Gaussian lines 20 cm⁻¹ wide at half height. These are its largest peaks above 950 cm⁻¹ that come from the bands given, each as the km/mol of one line of the same height. A band that only shifts makes a loss beside a gain, though one of the two can be too low or too weak to be listed. Gases aren't included. Nor are any groups that were held, whose intensities can change by as much or more, as an adsorbate screens or turns them.", "peaks": [{"per_cm": 2221, "mostly": "Si–H stretch of SiH on two Cl and Si"}, {"per_cm": 2177, "mostly": "Si–H stretch of SiH on three Si"}, {"per_cm": 2148, "mostly": "Si–H stretch of SiH on three Si"}], "held_groups": "By PBEsol's forces in fields of ±0.1 V/Å, and with each bond as a local mode, the held bonds' stretches' summed normal intensity goes from 53 to 35 km/mol for 5 Si–H."}, "notes": ["The runs before the step had spin. They started from the moments of our DFT code's search for the lowest electronic state, and r²SCAN+rVV10's held the total moment at 0 μB. No other state was tried in VASP.", "Each run's warm-up is at the atoms' fixed density, where VASP warns that the stress and forces aren't correct. Those forces aren't used."], "run_times": ["r²SCAN+rVV10 relaxation in VASP, after a rough warm-up in PBEsol, 2 runs (88 to 93 atoms): 640 to 733 s each on 32 vCPUs (AMD EPYC, Intel Xeon).", "r²SCAN+rVV10 force constants and dipole derivatives by finite differences in VASP, after a rough warm-up in PBEsol, 4 runs (88 to 93 atoms): 3,550 to 7,997 s each on 32 vCPUs (AMD EPYC).", "r²SCAN+rVV10 forces in two fields along the normal in VASP, after a rough warm-up in PBEsol, 2 runs (88 to 93 atoms): 560 to 681 s each on 32 vCPUs (AMD EPYC).", "rev-vdW-DF2 relaxation in VASP, after a rough warm-up in PBEsol, 2 runs (88 to 93 atoms): 995 to 1,157 s each on 16 vCPUs (AMD EPYC).", "rev-vdW-DF2 force constants and dipole derivatives by finite differences in VASP, after a rough warm-up in PBEsol, 3 runs (88 to 93 atoms): 4,824 to 8,333 s each on 16 vCPUs (AMD EPYC, Intel Xeon).", "rev-vdW-DF2 forces in two fields along the normal in VASP, after a rough warm-up in PBEsol, 2 runs (88 to 93 atoms): 834 to 862 s each on 16 vCPUs (AMD EPYC).", "PBEsol relaxation in VASP, after a rough warm-up in PBEsol, 2 runs (88 to 93 atoms): 369 to 525 s each on 16 vCPUs (AMD EPYC).", "PBEsol force constants and dipole derivatives by finite differences in VASP, after a rough warm-up in PBEsol, 3 runs (88 to 93 atoms): 2,232 to 4,306 s each on 16 vCPUs (AMD EPYC).", "PBEsol forces in two fields along the normal in VASP, after a rough warm-up in PBEsol, 2 runs (88 to 93 atoms): 572 to 652 s each on 16 vCPUs (AMD EPYC, Intel Xeon).", "PBEsol Born charges by perturbation theory in VASP, after a rough warm-up in PBEsol (93 atoms): 1,870 s on 16 vCPUs (AMD EPYC)."]}